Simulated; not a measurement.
{"material": "amorphous Si₄₀La₃₇Al₂₃ oxide", "nominal_atomic_percent": {"Al": 8.52, "La": 13.7, "O": 62.96, "Si": 14.81}, "how_its_cells_were_made": "The learned potential PET-MAD-S 1.6 cooled 6 melts of about 99 atoms (starting temperature 3900 to 4400 K) at 85 to 96 K/ps, with its pressure corrected to DFT's, to 45% of their starting temperature, and then to 300 K in a few ps. VASP, in r²SCAN+rVV10 without spin, then relaxed each glass's atoms and volume at 0 K. Springs kept the hot anions from pairing. So fast a quench leaves more disorder than a real glass has, and the composition may really crystallise or unmix.", "cell": "Number 4 of 6. One cell's values scatter about the glass's.", "atoms_in_the_cell": {"Al": 9, "La": 13, "O": 61, "Si": 14}, "structure": {"method": "A learned potential's quench, last relaxed in r²SCAN+rVV10 by our DFT code.", "cubic_cell_side_angstrom": 11.114, "positions_angstrom": {"Al": [[0.09, 6.99, 2.08], [5.98, 6.14, 2.78], [9.43, 5.83, 3.75], [5.45, 0.97, 4.22], [5.91, 3.8, 5.06], [3.47, 10.41, 8.98], [8.35, 10.81, 10.2], [1.63, 3.89, 0.69], [6.55, 5.29, 7.41]], "La": [[1.04, 8.4, 7.39], [5.12, 3.95, 10.83], [9.4, 7.81, 10.2], [6.0, 8.25, 8.77], [7.67, 9.23, 3.32], [7.44, 1.88, 1.9], [3.09, 3.5, 3.73], [4.41, 7.28, 5.08], [2.8, 4.41, 7.06], [9.03, 10.51, 6.95], [2.95, 10.37, 2.63], [1.47, 0.99, 6.21], [10.31, 4.19, 6.42]], "O": [[4.58, 10.25, 1.02], [9.91, 10.67, 2.29], [2.26, 0.23, 9.72], [6.51, 0.01, 3.17], [2.35, 2.29, 8.13], [7.98, 9.45, 9.15], [9.04, 6.22, 5.47], [0.95, 3.38, 2.22], [5.23, 8.96, 6.83], [7.96, 7.62, 0.95], [4.96, 5.96, 7.1], [7.35, 3.08, 10.94], [7.83, 5.87, 3.0], [5.16, 1.7, 0.38], [9.78, 8.13, 7.36], [6.49, 5.35, 1.18], [9.43, 2.94, 1.74], [0.65, 6.13, 6.31], [0.58, 4.49, 8.36], [10.99, 6.89, 3.89], [5.27, 5.05, 3.97], [4.31, 3.32, 5.71], [3.25, 8.58, 9.05], [3.17, 4.77, 1.18], [4.01, 9.73, 4.72], [0.17, 1.87, 9.73], [3.77, 1.22, 3.64], [7.13, 4.19, 6.22], [2.52, 5.97, 9.13], [3.32, 10.64, 7.2], [9.86, 10.21, 10.88], [1.93, 8.06, 5.21], [5.56, 0.38, 5.88], [8.59, 5.44, 10.79], [8.83, 0.94, 9.09], [1.72, 6.61, 2.36], [6.18, 7.68, 3.71], [9.34, 10.78, 4.7], [6.3, 2.51, 3.91], [7.63, 6.74, 7.63], [9.23, 3.53, 9.01], [10.58, 1.75, 3.76], [2.42, 2.76, 10.73], [0.9, 10.79, 4.13], [2.51, 5.63, 4.67], [0.18, 10.43, 7.19], [7.92, 8.67, 5.72], [1.39, 3.22, 5.56], [10.16, 4.24, 3.97], [9.82, 5.97, 1.84], [1.16, 10.69, 1.16], [5.1, 10.69, 9.61], [4.35, 6.86, 2.3], [4.87, 6.63, 10.02], [2.73, 7.35, 0.23], [10.86, 8.42, 1.18], [0.72, 5.1, 10.98], [0.24, 7.05, 9.31], [7.07, 11.08, 0.23], [6.76, 4.59, 9.04], [10.31, 1.94, 7.22]], "Si": [[8.12, 6.01, 1.28], [4.56, 10.26, 6.14], [1.81, 1.77, 9.58], [1.24, 6.64, 4.87], [8.61, 7.42, 6.47], [10.56, 3.1, 2.85], [0.9, 5.59, 9.47], [9.97, 2.06, 8.81], [3.06, 6.41, 1.52], [8.05, 4.13, 9.96], [3.37, 7.16, 9.89], [10.53, 0.12, 3.74], [10.85, 10.06, 1.06], [5.4, 0.11, 0.06]]}}, "density": {"method": "The volume that VASP's r²SCAN+rVV10 gave after the learned potential's quench.", "known_error": "It was 4% from the measured density (root mean square) in 45 oxide glasses and dense films.", "g_per_cm3": 4.13}, "thermal_conductivity": {"method": "Calculated by the harmonic theory of Allen and Feldman, in r²SCAN+rVV10 without spin, by our plane-wave PAW DFT code. That relaxed the cell's atoms again at its volume, to 0.003 eV/Å, and found its force constants by perturbation theory, at 500 eV and Γ. They were interpolated to 4×4×4 wavevectors, with the long-ranged forces of the Born charges. A mode's diffusivity sums its couplings to the others by the heat flux, and we gave that sum's delta function a Gaussian's standard deviation of 1.3 meV, which is four spacings of the lower half of the modes. The modes have Bose–Einstein statistics, and the structure is frozen at every temperature. Anharmonicity, the long free paths of sound waves, any electrons' heat and a film's interfaces are left out.", "known_error": "It usually reads low, and it failed its check on films. For about 55 bulk oxide glasses at room temperature, it gave a median 0.8 of the measured value, and 0.65 to 1.1 for eight in ten. About a quarter of those were measured as diffusivities, which we multiplied by our own heat capacities. For 19 oxide and nitride films the median was 0.8 too, but that range was 0.5 to 1.6, and it predicted the changes between one laboratory's films no better than assuming none. In–Zn and In–Ga–Zn oxides read 0.45 to 0.75, and no oxide of Hf or Zr could be checked. Other temperatures are nearly unchecked, and the cold values can be much lower still, as Si₃N₄'s was at 100 K.", "cautions": ["Some of these results are doubtful; see the notes after them."], "at_300_k_w_per_m_k": 0.76, "along_x_y_and_z_at_300_k_w_per_m_k": [0.741, 0.805, 0.735], "by_temperature_w_per_m_k": {"100 K": 0.391, "150 K": 0.534, "200 K": 0.636, "250 K": 0.708, "300 K": 0.76, "400 K": 0.828, "500 K": 0.868, "600 K": 0.893}, "notes_on_the_results": {"cautions": ["In this cell, some interpolated modes away from Γ are imaginary, and are left out."]}}, "dielectric_response": {"method": "Perturbation theory in r²SCAN+rVV10 by our DFT code, on a shifted 2×2×2 mesh, with the ions' part from the harmonic modes at Γ. One soft mode can dominate that part in a cell.", "known_error": "These weren't themselves checked against measurements. In 356 oxide cells both constants were a median 2% above those of a method in VASP, whose static constant erred by about 25% against measured oxides. That one was 1.6 to 1.8 times too high for five of nine films with much La or Zr, and only 0.4 to 0.6 of the four highest measured constants, those of Nb₂O₅, SrTa₂O₆, LaLuO₃ and a bismuth borate.", "electronic_dielectric_constant": 3.06, "static_dielectric_constant": 12.3, "mean_born_charges_e": {"Al": 2.73, "La": 3.92, "O": -1.98, "Si": 3.23}}, "run_times": ["r²SCAN+rVV10 relaxation, perturbation theory with a field and Allen–Feldman sums in our DFT code (97 atoms): 458 s on 16 vCPUs (AMD EPYC)."]}